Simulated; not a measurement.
{"formula": "LiCuCdF6", "space_group": "P-31c", "property": "magnetic ground state among collinear orders", "method": {"name": "r²SCAN", "program": "dft", "known_error": "On insulators without a U in our tests, it told rightly whether a magnet has a net moment or is an antiferromagnet in 124 of 135, missed measured ordered moments by 0.4 μB on average, and gave an order to 9 of 22 that really have none. Its competing phases and elements may have used any of our builds. Put on one zero, their energies agreed within 0.13 meV per atom in nine of ten, but about one magnetic run in fifty ended in another state."}, "notes": ["The moments are spins alone, and a site's is that within a sphere whose radius is about 0.4 of its atom's shortest bond."], "caution": "Some of these results are doubtful; see the notes after them.", "structure": {"cell": {"a": 5.038, "c": 9.539}, "sites": [["Li", "2c", "1/3", "2/3", 0.25], ["Cu", "2d", "2/3", "1/3", 0.25], ["Cd", "2b", 0, 0, 0], ["F", "12i", 0.0153, 0.3653, 0.6387]], "relaxed_in": "r²SCAN", "starting_structure": "a calculated one from the Alexandria database"}, "values": {"magnetic_order": "antiferromagnetic", "kind_of_order_is_decided_in_this_method": true, "net_moment_μB_per_formula_unit": 0.0, "site_moments_μB": {"Cu": [1.21, -1.21], "F": [0.12, -0.12]}, "list_of_orders": [{"order": "the ground state's order (spins opposed in none of the Cu–Cu pairs at 5.04 Å and all at 5.59 Å)", "energy_meV_per_magnetic_atom": -2.9}, {"order": "spins opposed in none of the Cu–Cu pairs at 5.04 Å and half at 5.59 Å", "energy_meV_per_magnetic_atom": -1.4}, {"order": "spins opposed in 2/3 of the Cu–Cu pairs at 5.04 Å and 1/3 at 5.59 Å", "energy_meV_per_magnetic_atom": -1.1}, {"order": "spins opposed in 2/3 of the Cu–Cu pairs at 5.04 Å and half at 5.59 Å", "energy_meV_per_magnetic_atom": -0.9}, {"order": "parallel spins", "energy_meV_per_magnetic_atom": 0}]}, "ground_state": {"method": "r²SCAN", "program": "dft", "energy_above_hull_meV_per_atom": 0}, "notes_on_the_results": {"notes": ["By their coarse meshes of k-points, the list's energies can be several meV off.", "Spins are parallel out to 5.04 Å, and opposed in all of the Cu–Cu pairs at 5.59 Å and in all at 7.52 Å. The spins form alternating (001) layers, 4.8 Å apart.", "This is the lowest state found from seven collinear starts. The list's distances and energies, per Cu, are from rougher runs with fewer k-points, on the structure relaxed from parallel spins. With the full k-points, and relaxed only where that promised a gain, this state lies 2.9 meV per Cu below parallel spins. Relaxing this order promised next to no gain, so its structure is the one to which the parallel start relaxed. The list leaves out further states, from −0.7 up.", "Without a U, the gap in r²SCAN of a compound with moments on an open d shell can be several times too narrow."]}}